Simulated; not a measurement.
{"formula": "ZnIn2SeS3", "space_group": "P1", "property": "Seebeck coefficient against doping and temperature", "of": {"carriers": "electrons"}, "method": {"name": "Boltzmann equation at a constant relaxation time, on r²SCAN's bands with spin–orbit coupling and without rVV10", "program": "The DFT code and BoltzTraP2 26.3.1", "known_error": "In our only tests with gaps over 1 eV in r²SCAN, on three oxides and TiCoSb, whose gaps reach 2.2 eV, it fell short of all 14 measured coefficients, typically by a third."}, "notes": ["BoltzTraP2 interpolated the bands from 583 k-points that symmetry leaves distinct, and misses further points near the edges by about 1 meV.", "Each mass is that of one parabolic band with as many electrons and the same conductivity or Seebeck coefficient.", "The values without an axis are for grains of all orientations side by side. In so low a symmetry the axes are the conductivity's principal ones, which are found anew at each doping and temperature.", "While one sign of carrier conducts, the coefficient depends on how the relaxation time changes with energy, and not on its length. The second set of values has scattering in proportion to the density of states, which in doped crystals missed measurements by more, nearly always falling short, and sometimes had the wrong sign.", "The highest power factor is sought among the dopings of 10¹⁷ to 10²¹ per cm³ that give the coefficient the carriers' own sign, and leave the Fermi level within 0.5 eV of the gap.", "Doping only moves the Fermi level in the static crystal's bands, which is crude at 10²¹ per cm³. Phonon drag and polarons are left out, and whether the crystal can be so doped or so heated isn't calculated.", "The remaining notes are on the crystal's structure and ground state.", "The gap in r²SCAN+rVV10 is typically 20 to 30% too narrow, by our tests."], "caution": "Some of these results are doubtful; see the notes after them.", "structure": {"cell": {"a": 5.517, "b": 5.527, "c": 6.79, "alpha": 113.39, "beta": 113.33, "gamma": 90.5}, "sites": [["Zn", "1a", 0, 0, 0], ["In", "1a", 0.5049, 0.492, 0.9967], ["In", "1a", 0.7464, 0.2371, 0.4915], ["Se", "1a", 0.1351, 0.6498, 0.7246], ["S", "1a", 0.3532, 0.3751, 0.2514], ["S", "1a", 0.6205, 0.0905, 0.744], ["S", "1a", 0.9047, 0.8644, 0.2512]], "relaxed_in": "r²SCAN+rVV10", "starting_structure": "a calculated one from the Open Quantum Materials Database"}, "values": {"net_doping_per_cm3": [1e+18, 1e+19, 1e+20, 1e+21], "seebeck_coefficient_microvolt_per_K": {"300 K": [-290, -119, -32, null], "600 K": [-382, -194, -64, null], "900 K": [-438, -246, -94, null]}, "seebeck_coefficient_with_scattering_by_density_of_states_microvolt_per_K": {"300 K": [-239, -79, -10, null], "600 K": [-325, -142, -24, null], "900 K": [-377, -186, -40, null]}, "seebeck_coefficient_by_axis_microvolt_per_K": {"best conducting": {"300 K": [-290, -119, -33, null], "600 K": [-382, -194, -65, null], "900 K": [-438, -247, -95, null]}, "second": {"300 K": [-290, -119, -32, null], "600 K": [-382, -194, -64, null], "900 K": [-438, -246, -94, null]}, "third": {"300 K": [-290, -118, -32, null], "600 K": [-381, -194, -63, null], "900 K": [-438, -246, -93, null]}}, "conductivity_over_relaxation_time_1e18_per_ohm_m_s": {"300 K": [0.13, 1.3, 9.6, null], "600 K": [0.12, 1.2, 9.3, null], "900 K": [0.11, 1.1, 8.9, null]}, "conductivity_over_relaxation_time_by_axis_1e18_per_ohm_m_s": {"best conducting": {"300 K": [0.14, 1.4, 11, null], "600 K": [0.13, 1.3, 10, null], "900 K": [0.12, 1.2, 9.8, null]}, "second": {"300 K": [0.13, 1.3, 9.7, null], "600 K": [0.12, 1.2, 9.4, null], "900 K": [0.11, 1.1, 9.0, null]}, "third": {"300 K": [0.12, 1.1, 8.5, null], "600 K": [0.11, 1.0, 8.3, null], "900 K": [0.1, 0.97, 7.9, null]}}, "fermi_level_above_the_conduction_band_bottom_eV": {"300 K": [-0.02, 0.07, 0.32, null], "600 K": [-0.1, 0.04, 0.31, null], "900 K": [-0.2, -0.01, 0.29, null]}, "conductivity_mass_in_electron_masses": {"300 K": [0.21, 0.22, 0.29, null], "600 K": [0.23, 0.24, 0.3, null], "900 K": [0.25, 0.26, 0.32, null]}, "seebeck_mass_in_electron_masses": {"300 K": [0.2, 0.21, 0.23, null], "600 K": [0.21, 0.21, 0.24, null], "900 K": [0.22, 0.22, 0.24, null]}, "highest_power_factor_over_relaxation_time_1e10_W_per_m_K2_s": {"300 K": 1.8, "600 K": 4.8, "900 K": 8.5}, "doping_at_that_power_factor_per_cm3": {"300 K": 8e+18, "600 K": 2e+19, "900 K": 4e+19}, "seebeck_coefficient_at_that_power_factor_microvolt_per_K": {"300 K": -133, "600 K": -138, "900 K": -138}, "gap_of_these_bands_eV": 1.83}, "ground_state": {"method": "r²SCAN+rVV10", "program": "dft", "energy_above_hull_meV_per_atom": 25, "magnetic_order": "none"}, "notes_on_the_results": {"notes": ["The bands have a gap of 1.83 eV, against a gap of 1.85 eV without spin–orbit coupling.", "Within 0.3 eV of their bottom, the conduction bands have minima at Γ (one valley).", "A null Seebeck coefficient at one doping is where the Fermi level would lie over 0.5 eV beyond the gap, which wasn't calculated."]}, "run_times": {"this_property": ["r²SCAN single point (7 atoms, 4×4×4 k-mesh): 14 s on 4 vCPUs (AMD EPYC).", "r²SCAN single point (7 atoms, 294 k-points): 11 s on 16 vCPUs (AMD EPYC).", "r²SCAN single point with band energies (7 atoms, 4×4×4 k-mesh, bands at 202 k-points): 12 s on 16 vCPUs (AMD EPYC).", "r²SCAN single point with band energies (7 atoms, 4×4×4 k-mesh, bands at 7 k-points): 14 s on 4 vCPUs (AMD EPYC).", "r²SCAN+SOC single point with band energies, 3 runs (7 atoms, 4×4×4 k-mesh): from 29 s (bands at 148 k-points) to 39 s (bands at 181 k-points) on 16 vCPUs (AMD EPYC), summing to 1.8 min.", "BoltzTraP2, band interpolation and Boltzmann transport (7 atoms, 12 bands, 583 irreducible k-points): 12 s on 4 vCPUs (AMD EPYC).", "BoltzTraP2, band interpolation and search for valleys (7 atoms, 12 bands, 583 irreducible k-points): 10 s on 4 vCPUs (AMD EPYC).", "Together these used 38 vCPU-minutes."]}}